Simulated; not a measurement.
{"formula": "Ba8Bi10O27", "space_group": "R-3", "property": "Bader charges", "method": {"name": "r²SCAN, with Bader's analysis of the density", "program": "our DFT code", "known_error": "In our tests on over 100 crystals, our DFT code's and VASP's mean charges of an element differed by 0.01 e in the median, and by about 0.3 e at most, in perchlorates, where our DFT code's match a calculation with all the electrons."}, "notes": ["Sites are numbered by element in the order of the structure's list, and are given only where an element's atoms differ by 0.05 e or more.", "A Bader charge is not an oxidation state: in a salt it's usually smaller, and in an alloy it also counts how the atoms share the space.", "Our own script averages the atoms' charges, and gives any maximum of the density on a bond between two like atoms of a non-metal or metalloid to those atoms.", "Electrons between the atoms, as in an electride, count as an atom's unless the density has a maximum there.", "The values leave out spin–orbit coupling."], "caution": "The crystal's structure or ground state is in some doubt; see the notes after the results.", "values": {"mean_charges_e": {"Ba": 1.6, "Bi": 2.14, "O": -1.27}, "charges_of_unlike_sites_e": {"Bi1": 2.34, "Bi2": 1.92, "Bi3": 1.95, "Bi4": 2.21, "O1": -1.26, "O2": -1.3, "O3": -1.27, "O4": -1.27, "O5": -1.24}, "mean_basin_volumes_Å3": {"Ba": 24.4, "Bi": 15.5, "O": 14.8}}, "structure": {"cell": {"a": 10.747, "c": 22.488}, "sites": [["Ba", "6c", 0, 0, 0.1622], ["Ba", "18f", 0.0035, 0.341, 0.6074], ["Bi", "3a", 0, 0, 0], ["Bi", "3b", 0, 0, 0.5], ["Bi", "6c", 0, 0, 0.3418], ["Bi", "18f", 0.0006, 0.3311, 0.4443], ["O", "9d", 0.5, 0, 0.5], ["O", "18f", 0.0126, 0.8136, 0.2928], ["O", "18f", 0.0178, 0.1701, 0.0565], ["O", "18f", 0.0266, 0.5043, 0.8423], ["O", "18f", 0.0444, 0.8784, 0.5863]], "relaxed_in": "r²SCAN", "starting_structure": "a calculated one from the Alexandria database"}, "ground_state": {"method": "r²SCAN", "program": "our DFT code", "energy_above_hull_meV_per_atom": 78, "magnetic_order": "none"}, "notes_on_the_results": {"notes": ["The remaining notes are on the crystal's structure and ground state.", "The ground state's bands, in r²SCAN, touch or overlap only slightly, and that functional can close a real gap."]}, "run_times": {"this_property": ["Our DFT code, r²SCAN single point with Bader charges (45 atoms, 5×5×5 k-mesh): 41 s on 16 vCPUs (AMD EPYC)."]}}